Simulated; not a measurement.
{"formula": "MnFe(PO4)2", "space_group": "Pmc2_1", "property": "electronic permittivity and Born charges", "method": {"name": "HSE06 perturbation theory, with the ions held, on the structure from r²SCAN+U (U = 1.7 eV on Mn and 2.5 eV on Fe), in its magnetic order", "program": "dft", "known_error": "In our tests of HSE06 on 15 magnetic insulators, beside four in which it gave no value or didn't finish, the electronic permittivity was typically 6% from the measured one, and no crystal's mean error was much over 10%, except in two compounds of Eu, whose values were 20 and 51% too high."}, "notes": ["The indices and the reflectance, at normal incidence, hold well below the gap and above the vibrations, and the polarisability is by Clausius and Mossotti's relation. A single permittivity is a mean over directions, and the single index and the reflectance follow from the mean electronic permittivity. The principal indices are listed lowest first, and the birefringence is their spread.", "Tensors have x along a and y in the plane of a and b, and a Born tensor is that of the atom at its site's listed position, with a row for each direction of the field. An element's sites are numbered in the structure's order.", "The structure's stability wasn't tested in HSE06.", "The remaining notes are on the crystal's structure and ground state.", "In our tests on oxides, the gap in r²SCAN with a U missed measured ones by 0.5 eV on average, and was about as often too wide as too narrow.", "r²SCAN+U can choose the wrong magnetic order, or give one to a crystal that really has none."], "caution": "Some of these results are doubtful; see the notes after them.", "values": {"electronic_permittivity": 3.59, "refractive_index": 1.89, "principal_refractive_indices": [1.836, 1.906, 1.941], "birefringence": 0.104, "reflectance_below_the_gap": 0.096, "electronic_polarisability_Å3_per_formula_unit": 15.1, "electronic_permittivity_tensor": [[3.63, 0, 0], [0, 3.37, 0], [0, 0, 3.77]], "born_charges_e": [{"site": "Mn", "mean": 3.66, "tensor": [[3.88, 0, 0], [0, 3.25, 0.19], [0, 0.69, 3.83]]}, {"site": "Fe", "mean": 3.75, "tensor": [[3.93, 0, 0], [0, 3.52, 0.3], [0, 0.54, 3.79]]}, {"site": "P1", "mean": 4.2, "tensor": [[4.13, 0, 0], [0, 3.69, 0.61], [0, -1.04, 4.77]]}, {"site": "P2", "mean": 4.05, "tensor": [[3.59, 0, 0], [0, 3.83, 0.42], [0, -0.56, 4.73]]}, {"site": "O1", "mean": -1.81, "tensor": [[-1.01, 0, 0], [0, -2.48, 0.75], [0, 1.5, -1.95]]}, {"site": "O2", "mean": -2.05, "tensor": [[-1.08, 0, 0], [0, -1.19, -0.55], [0, -0.27, -3.87]]}, {"site": "O3", "mean": -1.96, "tensor": [[-1.1, 0, 0], [0, -1.2, -0.29], [0, -0.28, -3.58]]}, {"site": "O4", "mean": -1.9, "tensor": [[-1.07, 0, 0], [0, -2.76, 1.0], [0, 1.13, -1.86]]}, {"site": "O5", "mean": -1.95, "tensor": [[-2.72, 0.01, -0.65], [0.03, -1.63, -0.52], [-0.36, -0.31, -1.48]]}, {"site": "O6", "mean": -2.02, "tensor": [[-2.91, 0.28, -0.5], [0.1, -1.69, -0.46], [-0.31, -0.33, -1.45]]}]}, "structure": {"cell": {"a": 5.86, "b": 4.799, "c": 9.739}, "sites": [["Mn", "2a", 0, 0.1716, 0], ["Fe", "2b", 0.5, 0.3088, 0.4406], ["P", "2a", 0, 0.3513, 0.3136], ["P", "2b", 0.5, 0.1411, 0.1249], ["O", "2a", 0, 0.0355, 0.3385], ["O", "2a", 0, 0.3977, 0.1583], ["O", "2b", 0.5, 0.0803, 0.2772], ["O", "2b", 0.5, 0.4512, 0.0986], ["O", "4c", 0.206, 0.4964, 0.3835], ["O", "4c", 0.2971, -0.0087, 0.0508]], "relaxed_in": "r²SCAN+U (U = 1.7 eV on Mn and 2.5 eV on Fe)", "starting_structure": "a calculated one from the Materials Project"}, "ground_state": {"method": "r²SCAN+U", "program": "dft", "energy_above_hull_meV_per_atom": 11, "magnetic_order": "antiferromagnetic"}, "notes_on_the_results": {"notes": ["Where the gap without exact exchange is narrow or closed, as it is here, HSE06's electronic permittivity can be far off."]}, "run_times": {"this_property": ["HSE06 single point (24 atoms, 36 k-points, spin-polarised): 6.5 min on 16 vCPUs (Intel Xeon).", "HSE06 DFPT permittivity and Born charges with their ground state (24 atoms, 36 k-points, further k-points of its own for the field's response, spin-polarised): 21 min on 32 vCPUs (Intel Xeon).", "Together these used 13 vCPU-hours."]}}